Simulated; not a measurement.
{"formula": "Sr2GdIrO6", "space_group": "C2/m", "property": "magnetic ground state among collinear orders", "method": {"name": "r²SCAN", "program": "dft", "known_error": "On compounds whose moments are Gd's in our tests, it told rightly whether a magnet has a net moment or is an antiferromagnet in 74 of 88, and gave a net moment to 14 of the 68 antiferromagnets. Its competing phases and elements may have used any of our builds. Put on one zero, their energies agreed within 0.13 meV per atom in nine of ten, but about one magnetic run in fifty ended in another state."}, "notes": ["The moments are spins alone, and a site's is that within a sphere whose radius is about 0.4 of its atom's shortest bond. That holds only a third to three quarters of a 4d or 5d ion's spin.", "A label such as O1 counts that element's sites, in the structure's order.", "The values with spin–orbit coupling rest on a further run, with no atom moved and the spins started along c. All the others leave it out.", "The polarisation is averaged over about 0.1 eV.", "Without a U, r²SCAN can turn an insulating oxide or halide with moments into a metal.", "The magnetic orders were compared without spin–orbit coupling, which is strong on Ir, and can change which is lowest.", "r²SCAN can give a metal moments that are too large, or that the real one lacks, and can choose the wrong order."], "caution": "Some of these results are doubtful; see the notes after them.", "values": {"magnetic_order": "ferrimagnetic", "kind_of_order_is_decided_in_this_method": true, "net_moment_μB_per_formula_unit": 5.0, "magnetisation_T": 0.42, "site_moments_μB": {"Gd": 6.81, "Ir": -0.85, "O1": -0.14, "O2": -0.11}, "spin_polarisation_at_fermi_level_percent": 100, "whole_band_gap_of_the_insulating_spin_eV": 3.46, "with_spin_orbit": {"sizes_of_spin_moments_μB": {"Gd": 6.77, "Ir": 0.76}, "net_spin_moment_μB_per_formula_unit": 5.19}, "without_it_on_the_same_k_points": {"sizes_of_spin_moments_μB": {"Gd": 6.81, "Ir": 0.85}, "net_spin_moment_μB_per_formula_unit": 5.0}, "list_of_orders": [{"order": "the ground state's order (spins opposed in none of the Ir–Ir pairs at 5.77 Å, none at 5.87 Å and all of the Gd–Ir pairs at 4.09 Å)", "energy_meV_per_magnetic_atom": -38}, {"order": "spins opposed in half of the Ir–Ir pairs at 5.77 Å, half at 5.87 Å and all of the Gd–Ir pairs at 4.09 Å", "energy_meV_per_magnetic_atom": -9.1}, {"order": "spins opposed in none of the Ir–Ir pairs at 5.77 Å, all at 5.87 Å and half of the Gd–Ir pairs at 4.09 Å", "energy_meV_per_magnetic_atom": -3.3}, {"order": "spins opposed in all of the Ir–Ir pairs at 5.77 Å, all at 5.87 Å and none of the Gd–Ir pairs at 4.09 Å", "energy_meV_per_magnetic_atom": -3.2}, {"order": "parallel spins", "energy_meV_per_magnetic_atom": 0}]}, "structure": {"cell": {"a": 9.979, "b": 5.809, "c": 5.892, "beta": 124.91}, "sites": [["Sr", "4i", 0.2455, 0, 0.7333], ["Gd", "2a", 0, 0, 0], ["Ir", "2d", 0, 0.5, 0.5], ["O", "4i", 0.2699, 0, 0.1878], ["O", "8j", 0.0458, 0.263, 0.3143]], "relaxed_in": "r²SCAN", "starting_structure": "a calculated one, made by putting other elements into a structure from the Materials Project or the Crystallography Open Database and relaxing it with the learned potential PET-OMat"}, "ground_state": {"method": "r²SCAN", "program": "dft", "energy_above_hull_meV_per_atom": 5}, "notes_on_the_results": {"notes": ["By their coarse meshes of k-points, the list's energies can be several meV off.", "The crystal lies 5 meV per atom above another structure of this formula, one built by analogy with a form of Sr₂TbIrO₆, in space group P2_1/c.", "Spins are opposed in all of the Gd–Ir pairs at 4.09 Å and in all at 4.14 Å.", "This is the lowest state found from nine collinear starts. The list's distances and energies, per Gd or Ir atom, are from rougher runs with fewer k-points, on the structure relaxed from parallel spins. With the two compared states relaxed and with the full k-points, this state lies 39 meV per Gd or Ir atom below parallel spins. The list leaves out further states, from −2.6 up.", "It is a half-metal, with its gap in the minority spin.", "Spin–orbit coupling takes the ground state's density of states at the Fermi level from 0.30 to 0.23 per eV per atom.", "By the formula's charges, its Ir has four 5d electrons, and in an octahedron spin–orbit coupling usually leaves such an ion with no moment (J = 0). So the real crystal may well have no moments on Ir, and no order of them. In our tests K₂OsBr₆ and Ba₂YIrO₆ kept their moments even with the coupling, though both are really non-magnetic (Warzanowski et al., doi:10.1103/PhysRevB.108.125120, 2023; and Hammerath et al., arXiv:1707.06027, 2017)."]}}